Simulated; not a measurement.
{"formula": "ScTi2Al5", "space_group": "I4/mmm", "property": "vacancy", "of": {"defect": "Ti vacancy", "ends_as": "Al on Ti's site, 4.3 Å from a vacancy of Al", "charge": 0}, "method": {"name": "r²SCAN supercell, relaxed in a fixed cell", "program": "dft", "known_error": "In 25 pure metals the vacancy's energy was 0.3 eV from the measured one on average and up to 1.1 eV off; no alloy or metallic compound was checked, and of magnetic compounds only two oxides, whose O vacancies were 0.3 and 0.9 eV too high."}, "notes": ["Those differ slightly, which adds to the error of any difference between the runs, and can by itself fail a check.", "It is in a supercell of 72 atoms that repeats every 11.9 Å.", "In the compound the chemical potential of Ti is at most its element's, and wherever it is lower, the vacancy costs less by as much."], "caution": "Some of these results are doubtful; see the notes after them.", "structure": {"cell": {"a": 4.003, "c": 16.61}, "sites": [["Sc", "2a", 0, 0, 0], ["Ti", "4e", 0, 0, 0.2429], ["Al", "2b", 0, 0, 0.5], ["Al", "8g", 0, 0.5, 0.1289]], "relaxed_in": "r²SCAN", "starting_structure": "a calculated one from the Alexandria database"}, "values": {"formation_energy_with_its_atom_put_in_its_element_eV": 2.15, "the_same_with_no_atom_moved_eV": 2.29, "element_as": "ω-Ti (space group P6/mmm, lower in r²SCAN than its usual form)", "change_of_net_moment_muB": null}, "ground_state": {"method": "r²SCAN", "program": "dft", "energy_above_hull_meV_per_atom": 22, "magnetic_order": "none"}, "notes_on_the_results": {"notes": ["The energy with no atom moved is rough, since it adds the gain by relaxing as found on the relaxation's coarser k-points.", "Relaxing moves the nearest atoms: 8 Al by 0.01 Å outwards on average; 4 Ti by 0.08 Å inwards. One Al atom moves into the empty site and leaves its own, so the defect is an antisite, 4.3 Å from a vacancy of Al. The distances that shorten by 0.4 Å or more, to under 3.6 Å, are 4 Al–Ti from 4.93 to 2.75 Å and 4 Al–Al from 6.48 to 2.84 Å.", "It has no moment. A state with a net moment of 3.1 μB is the lowest on the relaxation's coarser k-points, so its moment is unsure.", "The final run's finer k-points raised the vacancy's energy by 0.32 eV, which is included, and may be partly the doing of a change in its spins. A learned potential (PET-OMat) gave DFT its first guess, and found no other low minimum by pushing the atoms around this vacancy. The potential also relaxed nearby atoms of other elements into the empty site. Only its lowest result was a further starting structure for DFT, with one Al moved in from 4.3 Å away, though the nearest Al lies at 2.8 Å. That led to the lowest form. A form with the site still empty could persist behind a barrier, which wasn't calculated. Such a search can miss a still lower form. Also relaxed: the same site from its first guess, 0.07 eV higher (its largest move is Al's 0.05 Å)."]}, "run_times": {"this_property": ["The learned potential PET-OMat, relaxations of a supercell with a vacancy (71 atoms, 1 defect position): 24 s on 16 vCPUs (Intel Xeon).", "r²SCAN relaxation in a fixed cell, 2 runs (71 atoms, 16 k-points, 4 steps): 22 s and 87 s (spin-polarised) on 16 vCPUs (AMD EPYC).", "r²SCAN single point, 4 runs (71 atoms, spin-polarised): from 54 s (16 k-points) to 3.5 min (5×5×5 k-mesh) on 16 vCPUs (AMD EPYC), summing to 6.6 min.", "r²SCAN single point, 2 runs (8 atoms): 5 s (144 k-points) and 12 s (1,125 k-points) on 4 vCPUs (Intel Xeon).", "r²SCAN single point, 2 runs (71 atoms, 16 k-points, spin-polarised): 22 to 25 min each on 16 vCPUs (AMD EPYC).", "r²SCAN relaxation in a fixed cell, 2 runs (16 k-points, 5 steps): 2.2 min (71 atoms) and 4.5 min (72 atoms) on 4 vCPUs (Intel Xeon).", "r²SCAN relaxation in a fixed cell (71 atoms, 16 k-points, spin-polarised, 2 steps): 2.2 min on 16 vCPUs (Intel Xeon).", "r²SCAN single point, 5 runs (71 atoms, 16 k-points, spin-polarised): 7.8 to 17 min each on 4 vCPUs (Intel Xeon), summing to 60 min.", "r²SCAN single point, 2 runs (71 atoms, 5×5×5 k-mesh, spin-polarised): 5.6 to 13 min each on 16 vCPUs (Intel Xeon).", "Together these used 25 vCPU-hours.", "Its runs, timed or not, include those on the perfect crystal, but not any shared ones behind its element's energy.", "Besides those, the learned potential PET-OMat, relaxations with an atom of another element moved into the empty site: 19 min on 16 vCPUs (AMD EPYC), for 64 vacancies at once."]}}